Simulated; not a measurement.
{"material": "amorphous SiO₂/largely crystalline HfO₂ with an oxide layer of 75% Ti and 25% Lu", "family": "dipole layers between amorphous silica and largely crystalline hafnia", "design": {"dopant": "Ti", "codopant": "Lu", "share": 25}, "added_cations_1e14_per_cm2": {"Lu": 1.81, "Ti": 5.44}, "method": "Learned potentials made this structure. NEP89 quenched the two films, and PET-MAD relaxed them, and then, with every mass set to 25 u, melted the middle of the stack at 5000 K, held it at 3200 K for 4.5 ps, cooled it to 1400 K in 9 ps and then to 100 K, and relaxed it. r²SCAN at 500 eV (PAW, Γ point, dipole correction) then relaxed it for up to 12 steps, towards 0.12 eV/Å. Atoms tagged 0 stayed where the potentials put them, and those tagged 2 moved as one body. The undoped stacks' and crystalline oxides' values were calculated beforehand in the DFT code, with the same PAW files. A threshold shift is the vacuum step of a blank, which is the same stack with a layer of HfO₂, less this stack's.", "check_against_measurements": "This method missed its check: for six elements, differences between mean shifts were 0.32 V off, where 0.25 was allowed and predicting no change gives 0.44. That supports a large change's direction, and not its size. The other quantities are unchecked. No measured shift was compared for Lu. Measured with Ti alone, in other stacks: about +0.25 V for 1 nm of its oxide (Maeng et al., Applied Physics Letters 96, 082905, 2010).", "limits": "There is no silicon channel, gate metal or fixed charge, and the layer was put at the interface by hand. The potentials have no explicit long-range electrostatics. PET-MAD's energies favour large dipoles more than r²SCAN's do, so it probably exaggerates differences between layers. The slab's free faces can set its gap. The melt's height is fixed by an assumed volume for each oxide, which the added thickness mostly repeats.", "note": "This is one small glass. Its step scatters from glass to glass by 0.6 to 1.2 V, depending on the layer, so only the mean of many is a prediction. A state's shares are as the DFT code divides it among the atoms, and another division would give other shares.", "zero_of_the_shifts": "The blank only adds HfO₂ to HfO₂, which should shift nothing, yet its vacuum step lies 0.26 ± 0.05 V from that of the stack with no layer, for an unknown cause. So the zero of these shifts is unsure by about that much, and those from the blank were mostly more negative than the measured ones. This layer's mean shift is negative from the blank and positive from the stack with no layer, so the calculation doesn't show which way it moves a threshold.", "threshold_shift_of_all_cells_V": {"mean": -0.099, "standard_error": 0.064, "cells": 126, "mean_from_the_stack_with_no_layer": 0.167}, "r2SCAN": {"vacuum_step_hafnia_less_silica_eV": -1.199, "slab_gap_eV": 2.687, "highest_filled_state_shares": {"O": 0.96, "Si": 0.0, "Hf": 0.04, "Ti": 0.0, "Lu": 0.0}, "lowest_empty_state_shares": {"O": 0.2, "Si": 0.0, "Hf": 0.03, "Ti": 0.76, "Lu": 0.0}, "threshold_shift_V": -0.393, "largest_force_left_eV_per_angstrom": 0.103, "dopants": {"Lu": {"effective_coordination_number": 4.6, "oxygen_bond_angstrom": 2.139, "share_of_its_oxygens_on_Si": 0.33, "share_of_its_oxygens_on_Hf": 0.33}, "Ti": {"effective_coordination_number": 3.99, "oxygen_bond_angstrom": 1.85, "share_of_its_oxygens_on_Si": 0.2, "share_of_its_oxygens_on_Hf": 0.6}}, "Si_O_Si_bridges": 45, "oxygens_on_one_Si": 6, "O_O_bonds": 0}, "structure_from_the_learned_potentials": {"cell_angstrom": [10.5, 10.5, 29.0], "elements": "O O O Si O Si O Si O O O Si Si O Si O Si O O Si O O O Si Si O O O Si Si O Si O Si O Si O Si O Si O O Si O Si O O O O Si O O O O O O O O O O Si O Si O Si O O O O O Si O O O O O Hf O Hf Hf Hf Hf O O O O Hf O O Hf O O Hf O O Hf O O Hf O O O Hf O O O O Hf O Hf Hf O O O Hf O Hf O Hf O Hf O O Hf O O O O O O O O O O Hf Hf O Hf O Hf O O Hf O O Ti Lu Lu O O O O O Ti O O Ti Ti O Ti O O O O Ti O O", "tags": "00010110010111000001011011011100011010101001101101001010110000110101000111112111221121212222221222112111212122122211121211122221211211212212211211111111111111111111111", "positions_angstrom": [[5.747, 2.725, 7.626], [1.735, 3.892, 5.657], [0.318, 4.396, 7.804], [6.389, 2.941, 9.096], [6.294, 5.914, 7.486], [4.889, 3.839, 11.623], [1.511, 3.842, 10.069], [0.259, 4.372, 6.177], [9.318, 0.576, 5.396], [8.389, 5.653, 12.239], [5.131, 6.697, 5.39], [0.552, 8.562, 11.942], [0.706, 4.995, 9.241], [1.852, 2.274, 12.314], [8.843, 1.992, 6.056], [10.344, 5.91, 5.773], [7.461, 5.685, 8.588], [9.013, 8.357, 6.036], [1.593, 8.544, 7.76], [6.405, 9.146, 11.132], [6.5, 4.325, 5.435], [5.679, 8.868, 9.72], [4.414, 8.803, 14.828], [5.953, 2.95, 6.037], [1.665, 7.958, 9.265], [6.597, 7.755, 12.006], [3.918, 0.04, 8.623], [9.951, 5.427, 10.199], [9.966, 5.665, 11.814], [4.276, 8.959, 8.954], [9.634, 3.344, 5.566], [9.035, 6.769, 6.238], [1.346, 0.962, 8.428], [1.81, 3.759, 11.666], [5.157, 2.461, 12.484], [6.416, 5.857, 5.857], [0.568, 8.554, 10.305], [2.049, 9.017, 6.277], [7.092, 1.646, 9.751], [10.226, 0.905, 8.459], [7.137, 6.382, 9.99], [4.352, 7.884, 7.729], [3.193, 3.701, 6.386], [1.591, 6.346, 9.122], [6.984, 6.206, 11.594], [0.735, 9.336, 5.42], [3.093, 8.385, 9.897], [5.851, 5.106, 12.01], [9.304, 1.963, 7.625], [5.144, 0.907, 12.961], [8.743, 6.346, 7.81], [9.842, 10.011, 7.732], [0.567, 4.58, 12.387], [4.4, 3.028, 5.472], [7.825, 9.855, 10.845], [3.531, 5.275, 6.866], [5.191, 3.464, 10.073], [3.346, 4.318, 11.866], [7.236, 1.981, 5.721], [2.794, 10.474, 6.385], [9.833, 9.723, 6.132], [7.792, 6.409, 5.282], [8.229, 0.944, 10.701], [8.32, 1.589, 12.163], [3.943, 6.858, 6.493], [9.689, 0.996, 9.974], [7.516, 4.09, 8.905], [0.039, 7.073, 12.367], [2.828, 7.73, 5.679], [3.059, 2.506, 7.508], [2.815, 0.906, 7.737], [5.47, 10.238, 11.899], [10.367, 0.001, 18.432], [5.293, 7.984, 17.542], [5.103, 0.2, 19.453], [9.236, 5.559, 19.671], [0.454, 5.585, 23.287], [2.964, 2.902, 14.994], [7.207, 6.751, 16.377], [0.537, 1.757, 19.286], [2.205, 8.25, 22.183], [7.453, 5.586, 23.287], [5.589, 3.503, 15.835], [8.66, 0.574, 15.778], [7.454, 6.838, 21.704], [2.992, 8.824, 17.417], [9.203, 8.249, 22.186], [5.592, 2.729, 20.113], [7.451, 4.114, 21.9], [5.7, 2.998, 22.189], [0.452, 9.365, 21.9], [9.202, 4.438, 23.715], [7.454, 0.334, 23.293], [7.451, 1.588, 21.712], [1.096, 1.719, 17.075], [0.453, 0.333, 23.294], [5.708, 9.687, 23.715], [2.203, 4.436, 23.717], [1.496, 10.164, 17.194], [0.113, 8.692, 16.621], [7.456, 9.367, 21.896], [5.799, 7.969, 20.052], [7.667, 6.954, 19.572], [8.17, 7.819, 17.847], [5.698, 1.63, 23.666], [0.892, 4.676, 15.734], [2.201, 6.878, 23.655], [0.564, 7.024, 19.679], [5.703, 6.881, 23.657], [3.952, 5.586, 23.285], [8.687, 4.024, 18.449], [3.95, 4.113, 21.897], [9.201, 9.685, 23.718], [9.205, 1.628, 23.666], [0.384, 6.683, 15.909], [7.246, 2.58, 18.167], [4.213, 8.889, 19.146], [2.2, 1.626, 23.668], [8.819, 9.638, 17.234], [5.7, 4.44, 23.711], [3.954, 7.261, 16.255], [7.222, 5.49, 18.065], [0.795, 6.263, 17.803], [2.201, 2.996, 22.192], [0.453, 6.838, 21.702], [3.953, 6.838, 21.702], [2.206, 9.684, 23.713], [9.327, 8.079, 20.1], [9.205, 6.879, 23.659], [7.776, 10.306, 18.732], [2.006, 5.458, 19.816], [0.453, 1.586, 21.71], [3.515, 3.162, 17.915], [7.351, 8.753, 15.675], [9.201, 2.998, 22.191], [3.854, 1.848, 19.542], [3.95, 1.587, 21.71], [5.706, 8.25, 22.183], [2.116, 2.828, 20.044], [3.955, 0.333, 23.293], [3.958, 9.366, 21.899], [9.126, 2.488, 19.902], [7.054, 1.298, 19.668], [0.453, 4.113, 21.9], [5.482, 6.269, 15.488], [2.703, 9.134, 14.121], [9.326, 0.692, 13.72], [7.097, 2.08, 16.141], [3.636, 0.518, 13.509], [1.775, 10.426, 15.066], [5.754, 0.449, 16.733], [0.288, 3.65, 18.262], [0.3, 2.091, 14.47], [0.193, 3.074, 16.09], [2.124, 7.561, 15.049], [3.229, 5.487, 16.995], [2.141, 1.687, 14.023], [3.973, 3.844, 16.258], [6.243, 0.689, 14.175], [5.895, 9.805, 15.464], [2.42, 0.454, 18.957], [2.232, 8.194, 19.971], [2.098, 8.715, 12.502], [8.984, 6.381, 15.561], [1.984, 4.634, 18.347], [10.216, 9.673, 12.712], [8.925, 3.438, 16.429]]}, "structure_after_r2SCAN": {"cell_angstrom": [10.5, 10.5, 29.0], "elements": "O O O Si O Si O Si O O O Si Si O Si O Si O O Si O O O Si Si O O O Si Si O Si O Si O Si O Si O Si O O Si O Si O O O O Si O O O O O O O O O O Si O Si O Si O O O O O Si O O O O O Hf O Hf Hf Hf Hf O O O O Hf O O Hf O O Hf O O Hf O O Hf O O O Hf O O O O Hf O Hf Hf O O O Hf O Hf O Hf O Hf O O Hf O O O O O O O O O O Hf Hf O Hf O Hf O O Hf O O Ti Lu Lu O O O O O Ti O O Ti Ti O Ti O O O O Ti O O", "tags": "00010110010111000001011011011100011010101001101101001010110000110101000111112111221121212222221222112111212122122211121211122221211211212212211211111111111111111111111", "positions_angstrom": [[5.747, 2.725, 7.626], [1.735, 3.892, 5.657], [0.318, 4.396, 7.804], [6.375, 2.962, 9.096], [6.294, 5.914, 7.486], [4.865, 3.914, 11.578], [1.49, 3.874, 10.053], [0.259, 4.372, 6.177], [9.318, 0.576, 5.396], [8.381, 5.718, 12.223], [5.131, 6.697, 5.39], [0.532, 8.637, 11.91], [0.689, 5.024, 9.232], [1.823, 2.345, 12.28], [8.843, 1.992, 6.056], [10.344, 5.91, 5.773], [7.461, 5.685, 8.588], [9.013, 8.357, 6.036], [1.593, 8.544, 7.76], [6.378, 9.195, 11.132], [6.5, 4.325, 5.435], [5.677, 8.899, 9.715], [4.349, 8.926, 14.802], [5.953, 2.95, 6.037], [1.661, 7.977, 9.267], [6.573, 7.801, 11.994], [3.918, 0.04, 8.623], [9.931, 5.475, 10.177], [9.954, 5.735, 11.787], [4.274, 8.962, 8.95], [9.634, 3.344, 5.566], [9.035, 6.769, 6.238], [1.346, 0.962, 8.428], [1.799, 3.831, 11.643], [5.125, 2.53, 12.415], [6.416, 5.857, 5.857], [0.558, 8.611, 10.275], [2.049, 9.017, 6.277], [7.061, 1.662, 9.755], [10.226, 0.905, 8.459], [7.134, 6.407, 9.975], [4.352, 7.884, 7.729], [3.193, 3.701, 6.386], [1.582, 6.368, 9.124], [6.971, 6.257, 11.578], [0.735, 9.336, 5.42], [3.097, 8.381, 9.894], [5.839, 5.158, 11.988], [9.304, 1.963, 7.625], [5.094, 0.994, 12.918], [8.743, 6.346, 7.81], [9.842, 10.011, 7.732], [0.571, 4.668, 12.361], [4.4, 3.028, 5.472], [7.8, 9.9, 10.865], [3.531, 5.275, 6.866], [5.171, 3.531, 10.031], [3.328, 4.401, 11.826], [7.236, 1.981, 5.721], [2.794, 10.474, 6.385], [9.833, 9.723, 6.132], [7.792, 6.409, 5.282], [8.218, 0.98, 10.695], [8.317, 1.658, 12.139], [3.943, 6.858, 6.493], [9.676, 1.004, 9.966], [7.516, 4.09, 8.905], [0.02, 7.148, 12.338], [2.828, 7.73, 5.679], [3.059, 2.506, 7.508], [2.815, 0.906, 7.737], [5.432, 10.285, 11.895], [10.27, 0.07, 18.411], [5.194, 8.062, 17.53], [4.976, 0.31, 19.394], [9.105, 5.669, 19.61], [0.306, 5.675, 23.235], [2.868, 3.024, 14.951], [7.126, 6.862, 16.318], [0.406, 1.856, 19.237], [2.058, 8.339, 22.13], [7.305, 5.676, 23.235], [5.486, 3.665, 15.807], [8.558, 0.699, 15.77], [7.307, 6.928, 21.651], [2.903, 8.951, 17.359], [9.056, 8.339, 22.133], [5.449, 2.84, 20.053], [7.304, 4.204, 21.847], [5.553, 3.088, 22.137], [0.305, 9.454, 21.847], [9.054, 4.528, 23.662], [7.307, 0.423, 23.241], [7.304, 1.677, 21.659], [0.939, 1.814, 17.029], [0.306, 0.422, 23.241], [5.56, 9.776, 23.662], [2.056, 4.526, 23.664], [1.385, 10.267, 17.154], [0.003, 8.814, 16.544], [7.308, 9.456, 21.844], [5.67, 8.086, 20.006], [7.521, 7.06, 19.506], [8.062, 7.926, 17.801], [5.551, 1.72, 23.613], [0.797, 4.792, 15.715], [2.054, 6.968, 23.602], [0.41, 7.134, 19.63], [5.556, 6.971, 23.605], [3.804, 5.675, 23.233], [8.571, 4.138, 18.392], [3.802, 4.202, 21.845], [9.054, 9.774, 23.665], [9.057, 1.718, 23.613], [0.295, 6.812, 15.849], [7.124, 2.701, 18.108], [4.09, 8.995, 19.105], [2.053, 1.716, 23.616], [8.711, 9.75, 17.212], [5.553, 4.53, 23.659], [3.887, 7.375, 16.214], [7.105, 5.6, 17.993], [0.667, 6.4, 17.744], [2.054, 3.085, 22.14], [0.305, 6.927, 21.65], [3.806, 6.928, 21.649], [2.058, 9.773, 23.66], [9.178, 8.183, 20.048], [9.058, 6.969, 23.607], [7.656, 10.431, 18.684], [1.861, 5.56, 19.753], [0.305, 1.675, 21.658], [3.369, 3.27, 17.866], [7.257, 8.879, 15.653], [9.054, 3.087, 22.138], [3.717, 1.954, 19.5], [3.803, 1.676, 21.658], [5.558, 8.339, 22.13], [1.972, 2.923, 19.999], [3.808, 0.423, 23.24], [3.81, 9.455, 21.846], [8.995, 2.6, 19.849], [6.92, 1.42, 19.609], [0.306, 4.202, 21.848], [5.405, 6.423, 15.407], [2.644, 9.242, 14.093], [9.27, 0.74, 13.717], [6.984, 2.222, 16.078], [3.595, 0.633, 13.492], [1.705, 10.543, 15.026], [5.637, 0.595, 16.681], [0.161, 3.765, 18.203], [0.215, 2.192, 14.424], [0.074, 3.186, 16.037], [2.052, 7.682, 15.002], [3.135, 5.608, 16.944], [2.07, 1.786, 13.999], [3.861, 3.965, 16.235], [6.197, 0.831, 14.132], [5.82, 9.944, 15.416], [2.295, 0.579, 18.888], [2.072, 8.304, 19.911], [2.076, 8.818, 12.455], [8.9, 6.506, 15.497], [1.843, 4.761, 18.273], [10.177, 9.739, 12.675], [8.806, 3.565, 16.363]]}, "run_times": ["melt and quench of 2 cells with the learned potential PET-MAD, 64 runs (167 atoms): 2,076 to 5,847 s each on 4 vCPUs (AMD EPYC, Intel Xeon).", "r²SCAN relaxation, 128 runs (167 atoms): 122 to 1,165 s each on 16 vCPUs (AMD EPYC, Intel Xeon).", "HSE06 single point, 4 runs (167 atoms): 754 to 1,381 s each on 16 vCPUs (Intel Xeon)."]}